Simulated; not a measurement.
{"formula": "CsEuCl3", "space_group": "Pm-3m", "property": "magnetic ordering temperature, exchange couplings and magnons", "method": {"name": "r²SCAN+U (U = 5.4 eV on Eu) linear response, with a classical Monte Carlo", "program": "The DFT code and UppASD 6.0.2", "known_error": "It gave 0.5 to 2.9 times the measured one, and came within a quarter for none."}, "notes": ["These values belong to the calculated collinear order, which may well not be the real one, and another order would have others.", "The spins are turned slightly, with all the electrons free to relax, and the energy is mapped on E = −Σ J e·e over pairs of unit vectors, so a positive J favours parallel spins.", "The model leaves out anisotropy, which can hold a collinear order against a small gain.", "The Curie–Weiss temperature is much rougher than an ordering temperature, and can have the wrong sign where couplings compete.", "A coupling's neighbours are the number of such pairs that an atom of its first site has, on average.", "With the same couplings, quantum spins S would have mean-field and Curie–Weiss temperatures (S + 1)/S times as large as these classical ones.", "The model leaves out the spins' dipolar energy, which matters where they order at a few kelvin.", "With a U the couplings and magnons may still be too strong. Classical spins order too low, which can hide that in the temperature.", "The remaining notes are on the crystal's structure and ground state.", "A real form can lie above another if it is made at high pressure or temperature. DFT can also misrank two forms, as r²SCAN puts rutile above anatase, and hcp Co above bcc.", "r²SCAN can make the volume of a compound of divalent Eu 5% too small.", "r²SCAN puts europium's filled 4f states too high, so the real gap may be much wider than r²SCAN's.", "r²SCAN+rVV10 can choose the wrong magnetic order, or give one to a crystal that really has none."], "caution": "Some of these results are doubtful; see the notes after them.", "values": {"curie_temperature_K": null, "mean_field_temperature_K": null, "curie_weiss_temperature_K": -4.3, "model_keeps_the_order": false, "magnon_bandwidth_meV": null, "mean_spins_with_what_they_induce_μB": {"Eu": 7.0}, "chief_couplings": [{"pair": "Eu–Eu", "distance_Å": 5.58, "neighbours": 6, "J_meV": -0.19}]}, "structure": {"cell": {"a": 5.58}, "sites": [["Cs", "1a", 0, 0, 0], ["Eu", "1b", 0.5, 0.5, 0.5], ["Cl", "3c", 0, 0.5, 0.5]], "relaxed_in": "r²SCAN+rVV10", "starting_structure": "a calculated one from the Materials Project"}, "ground_state": {"method": "r²SCAN+rVV10", "program": "dft", "energy_above_hull_meV_per_atom": 17, "magnetic_order": "ferromagnetic"}, "notes_on_the_results": {"notes": ["Europium's couplings are weak, so they can be sensitive to the PAW data, to the U, and to the orbitals on which that acts, which here are orthogonalised pseudo-atomic ones.", "In this calculation it is an insulator.", "All of one atom's couplings add up to: Eu −1.12 meV. The model fades them out between 7 and 14 Å, and each sum is of the faded ones, though the chief couplings are given whole.", "Cooled in UppASD, the model ends in another collinear order, 1.1 meV per spin below this order. In that state the Eu–Eu pairs at 5.58 Å that are parallel in this order have a mean cosine of −1.00, and the Eu–Eu pairs at 9.67 Å that are parallel in this order have a mean cosine of −1.00.", "In a classical Monte Carlo (UppASD) the cooled state orders at 3.3 K, against 4.5 K in mean field. Since that state isn't the collinear order that was calculated, neither of its temperatures is given as a value. Couplings from small turns may not hold so far from the calculated order, so they suggest only that turning some spins would lower it.", "The response is on a k-mesh of 108 points, with a smearing of 0.05 eV.", "The remaining notes are on the crystal's structure and ground state.", "Another structure of this formula, one from the Materials Project in space group Pnma, lies 13 meV per atom below the crystal."]}, "run_times": {"this_property": ["r²SCAN+U single point (5 atoms, 5×5×5 k-mesh, spin-polarised, light settings): 7 s on 4 vCPUs (AMD EPYC).", "r²SCAN+U single point with exchange couplings (5 atoms, 108 k-points, spin-polarised): 5.2 min on 4 vCPUs (Intel Xeon).", "UppASD, classical Heisenberg Monte Carlo temperature scan with the model's ground state (1 spin and 40 couplings per cell, supercells of some thousands of spins): 83 s on 2 vCPUs (AMD EPYC).", "Together these used 24 vCPU-minutes."]}}